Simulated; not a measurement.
{"formula": "BaB4O7", "space_group": "Pnma", "property": "surface energy and band edges", "of": {"face": "(1 0 0)", "termination": "2 O, with 2 B at 0.34 Å beneath it as cut"}, "method": {"name": "r²SCAN on a slab, with HSE06 for the band edges that are marked so", "program": "dft", "known_error": "In our tests on ten faces, ionisation energies were on average 0.4 eV off in HSE06 and 0.8 in r²SCAN, and up to 1.1 and 1.7 too low (MgO), and seven faces' affinities 0.3 and 0.4 eV off on average, and up to 0.9 and 1.2; the surface energy is untested."}, "notes": ["The band edges are the crystal's own, and leave out the face's states in the gap.", "The cut breaks 25.3 Ba–O (2.75 to 3.12 Å) and 8.4 B–O (1.54 Å) bonds per nm², for the two new faces together.", "The slab is bare and stoichiometric. A learned potential (PET-OMat) chose its cut and starting positions, from which r²SCAN relaxed it, with its middle held. A reconstruction may have been missed.", "The remaining notes are on the crystal's structure and ground state.", "The measured crystal that matches it was made under high pressure, and may be only metastable at normal pressure.", "The gap in r²SCAN is typically 20 to 30% too narrow, by our tests."], "caution": "Some of these results are doubtful; see the notes after them.", "structure": {"cell": {"a": 9.014, "b": 10.997, "c": 4.306}, "sites": [["Ba", "4c", 0.1473, 0.25, 0.2297], ["B", "8d", 0.0894, 0.6264, 0.2062], ["B", "8d", 0.1578, 0.0005, 0.7216], ["O", "4c", 0.3665, 0.25, 0.7861], ["O", "8d", 0.0634, 0.1045, 0.7041], ["O", "8d", 0.1089, 0.6059, 0.8748], ["O", "8d", 0.1957, 0.538, 0.3777]], "relaxed_in": "r²SCAN", "starting_structure": "a measured one from the Crystallography Open Database", "slab": {"atoms": 144, "thickness_A": 27.0, "surface_cell": {"a": 4.31, "b": 11.0, "gamma": 90.0}}}, "values": {"surface_energy_J_per_m2": 0.87, "ionisation_energy_eV": 6.53, "electron_affinity_eV": -0.67, "ionisation_energy_hse06_eV": 7.38, "electron_affinity_hse06_eV": -1.01, "gap_at_face_eV": 4.67, "filled_surface_states_above_valence_top_eV": 0.5, "empty_surface_states_below_conduction_bottom_eV": 2.03, "tensile_surface_stress_averaged_over_directions_N_per_m": 0.3, "outer_atoms_move_out_from_slab_middle_A": {"O": -0.15}}, "ground_state": {"method": "r²SCAN", "program": "dft", "energy_above_hull_meV_per_atom": 0, "magnetic_order": "none"}, "notes_on_the_results": {"notes": ["The lowest of the face's empty states lies only 1.36 eV under the vacuum level, and so may reach well outside the face.", "The face's states suggest that broken B–O bonds are left dangling, and a face that rebonds can have a far lower energy and other band edges.", "The gap is wider than any in our tests, so the band edges may be off by more than in those."]}, "run_times": {"this_property": ["The learned potential PET-OMat, first guess at the structure, which DFT may not use (48 atoms): 16 s on 4 vCPUs (Intel Xeon).", "The learned potential PET-OMat, screening and relaxations of candidate slabs, 5 runs: from 14 s (at most 128 atoms) to 30 min (at most 200 atoms, 9 faces) on 16 vCPUs (AMD EPYC), summing to 52 min.", "r²SCAN relaxation in a fixed cell, 8 runs (cell with vacuum): from 48 s (96 atoms, 8 k-points, 7 steps) to 2.2 min (240 atoms, 4 k-points, 9 steps) on 16 vCPUs (AMD EPYC), summing to 11 min.", "r²SCAN single point, 13 runs: from 13 s (48 atoms, 42 k-points) to 2.0 min (240 atoms, 6 k-points, cell with vacuum) on 16 vCPUs (AMD EPYC), summing to 11 min.", "r²SCAN single point, 2 runs (48 atoms): 21 s (30 k-points) and 26 s (36 k-points) on 4 vCPUs (AMD EPYC).", "r²SCAN single point with band energies, 4 runs (cell with vacuum): from 94 s (144 atoms, 10 k-points, bands at 21 k-points) to 4.9 min (240 atoms, 6 k-points, bands at 12 k-points) on 16 vCPUs (AMD EPYC), summing to 12 min.", "r²SCAN single point with band energies, 2 runs (48 atoms, bands at 1 k-point): 16 s (12 k-points) and 17 s (20 k-points) on 4 vCPUs (AMD EPYC).", "HSE06 single point with band energies (48 atoms, 12 k-points, bands at 2 k-points): 34 s on 16 vCPUs (AMD EPYC).", "HSE06 single point, 4 runs (cell with vacuum): from 96 s (96 atoms, 6 k-points) to 3.7 min (144 atoms, 4 k-points) on 16 vCPUs (AMD EPYC), summing to 12 min.", "Together these used 27 vCPU-hours.", "These runs were for 4 cuts of its faces together."]}}